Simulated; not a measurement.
{"formula": "Na2CeMnCl8", "space_group": "P2/m", "property": "magnetic ordering temperature, exchange couplings and magnons", "method": {"name": "r²SCAN+U+rVV10 (U = 1.7 eV on Mn) fit to collinear orders' energies, with a classical Monte Carlo", "program": "The DFT code and UppASD 6.0.2", "known_error": "On oxides and fluorides with a U it was mostly too low, and came within a quarter of the measured ordering temperature for 7 of 9 in our first test but only 1 of 11 in a second, where it gave 0.1 to 2 times the measured one, and it was far too high for a ferromagnetic iodide."}, "notes": ["These values belong to the calculated collinear order, which may well not be the real one, and another order would have others.", "The couplings are from the energies of collinear orders, with the relaxed crystal held. 14 runs were made, in cells of up to 24 atoms. The k-meshes have 30 to 36 points.", "The Curie–Weiss temperature is much rougher than an ordering temperature, and can have the wrong sign where couplings compete.", "A coupling's neighbours are the number of such pairs that an atom of its first site has, on average.", "With the same couplings, quantum spins S would have mean-field and Curie–Weiss temperatures (S + 1)/S times as large as these classical ones.", "With a U the couplings and magnons may still be too strong. Classical spins order too low, which can hide that in the temperature.", "The remaining notes are on the crystal's structure and ground state.", "In our tests on five chlorides and bromides, the gap in r²SCAN with a U was up to 1.5 eV too narrow.", "r²SCAN+U+rVV10 can choose the wrong magnetic order, or give one to a crystal that really has none."], "caution": "Some of these results are doubtful; see the notes after them.", "structure": {"cell": {"a": 6.083, "b": 7.981, "c": 6.39, "beta": 93.16}, "sites": [["Na", "2i", 0, 0.2682, 0], ["Ce", "1g", 0.5, 0, 0.5], ["Mn", "1h", 0.5, 0.5, 0.5], ["Cl", "2m", 0.2435, 0, 0.1601], ["Cl", "2n", 0.2609, 0.5, 0.1908], ["Cl", "4o", 0.2691, 0.2498, 0.6523]], "relaxed_in": "r²SCAN+U+rVV10 (U = 1.7 eV on Mn)", "starting_structure": "a calculated one from the Alexandria database"}, "values": {"curie_temperature_K": null, "mean_field_temperature_K": 13, "curie_weiss_temperature_K": 13, "model_keeps_the_order": true, "magnon_bandwidth_meV": 2.7, "spin_wave_stiffness_meV_Å2": 4.3, "exchange_stiffness_pJ_per_m": 0.03, "mean_spins_with_what_they_induce_μB": {"Mn": 5.0}, "chief_couplings": [{"pair": "Mn–Mn", "distance_Å": 6.39, "neighbours": 2, "J_meV": 0.06}, {"pair": "Mn–Mn", "distance_Å": 7.98, "neighbours": 2, "J_meV": 1.46}, {"pair": "Mn–Mn", "distance_Å": 8.58, "neighbours": 2, "J_meV": 0.15}]}, "ground_state": {"method": "r²SCAN+U+rVV10", "program": "dft", "energy_above_hull_meV_per_atom": 37, "magnetic_order": "ferromagnetic", "kind_of_order_is_decided_in_this_method": false}, "notes_on_the_results": {"notes": ["They are fitted to E = −Σ J e·e over pairs of unit vectors, so a positive J favours parallel spins. There are 4 couplings, out to 8.6 Å, which take in those of longer bonds. Of the couplings, 1 is too small to tell from none, and taken as none. The fit misses the energies by 0.05 meV per spin, where those energies span 3.3 meV per spin. So large a misfit could hide weak couplings that matter, so the results are rough.", "All of one atom's couplings add up to: Mn +3.35 meV.", "In the model this order is stable against every small turn, so no spiral, canting or other order lies lower.", "In a classical Monte Carlo (UppASD) it orders at 5.6 K, against 13 K in mean field. In one direction the order has next to no stiffness, so the Monte Carlo's figure depends much on the shape of the sample that was simulated, and isn't given as a value.", "The magnons are from linear spin-wave theory without anisotropy. Their stiffness is the geometric mean of three principal values that run from 0.43 to 37 meV Å².", "The remaining notes are on the crystal's structure and ground state.", "The magnetic order is undecided, since the lowest states are too close to rank with confidence."]}, "run_times": {"this_property": ["r²SCAN+U+rVV10 single point, 14 runs (24 atoms, spin-polarised): from 40 s to 2.1 min (both of those: 36 k-points) on 16 vCPUs (Intel Xeon), summing to 15 min.", "UppASD, classical Heisenberg Monte Carlo temperature scan with the model's ground state and spin waves (1 spin and 3 couplings per cell, supercells of some thousands of spins): 22 s on 16 vCPUs (AMD EPYC).", "Together these used 4.2 vCPU-hours."]}}